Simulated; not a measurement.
{"formula": "Ba2Ca2Mg3", "space_group": "Cmmm", "property": "relaxed structure and formation energy", "method": {"name": "r²SCAN", "program": "dft", "known_error": "On alloys and other crystals with few anions or none in our tests, it missed measured formation enthalpies by 0.05 eV per atom and volumes by 1.5% on average. Its competing phases and elements may have used any of our builds. Put on one zero, their energies agreed within 0.13 meV per atom in nine of ten, but about one magnetic run in fifty ended in another state."}, "notes": ["A learned potential took the relaxation's first steps, and DFT finished it. No distortion of lower symmetry was looked for, except any that an order of spins or orbitals brings, so the crystal may be unstable against one.", "The hull is built from a list of measured and predicted phases of these elements, in the same method. Most of those were relaxed by a learned potential and then loosely by DFT, which in a few left the potential's cell as it was.", "The states at the Fermi level are averaged over about 0.1 eV.", "A label such as Mg1 counts that element's sites, in the structure's order.", "The formation energy is relative to bcc Ba, fcc Ca and hcp Mg.", "Our list of phases has no other structure of this formula, so none was compared."], "values": {"formation_energy_eV_per_atom": 0.01, "energy_above_hull_meV_per_atom": 95, "cohesive_energy_eV_per_atom": 1.9, "band_gap_eV": 0.0, "states_at_fermi_level_per_eV_per_atom": 0.79, "unenhanced_sommerfeld_coefficient_mJ_per_K2_per_mol_of_atoms": 1.86, "density_g_per_cm3": 2.57, "volume_Å3_per_atom": 39.51, "magnetic_order": "none", "dimensions_of_bonding": 3, "is_polar": false, "nearest_neighbours_Å": {"Ca–Mg": 3.44, "Ba–Mg": 3.75}, "neighbours": {"Ba": "8 Mg (4 at 3.75 and 4 at 3.76 Å), 4 Ba (2 at 3.99 and 2 at 4.25 Å) and 1 Ca at 4.20 Å", "Ca": "4 Mg at 3.44 Å, 4 Ca (2 at 3.83 and 2 at 3.99 Å) and 1 Ba at 4.20 Å", "Mg1": "8 Ba at 3.75 Å", "Mg2": "4 Ca at 3.44 Å and 4 Ba at 3.76 Å"}, "shortest_distances_of_other_pairs_Å": {"Mg–Mg": 3.99}, "lowest_mixture_of_other_formulas": [{"formula": "CaMg2", "space_group": "P6_3/mmc", "share_of_atoms": 0.643, "formation_energy_eV_per_atom": -0.131, "structure_is_from": "the Materials Project"}, {"formula": "Ba", "share_of_atoms": 0.286}, {"formula": "Ca", "share_of_atoms": 0.071}], "energy_above_that_mixture_meV_per_atom": 95}, "structure": {"cell": {"a": 4.248, "b": 32.669, "c": 3.986}, "sites": [["Ba", "4i", 0, 0.0725, 0], ["Ca", "4i", 0, 0.2011, 0], ["Mg", "2c", 0.5, 0, 0.5], ["Mg", "4j", 0, 0.3547, 0.5]], "relaxed_in": "r²SCAN", "before_relaxation": {"source": "a calculated one from the Alexandria database", "space_group": "Cmmm", "cell": {"a": 4.23, "b": 32.553, "c": 3.991}, "sites": [["Ba", "4i", 0, 0.0721, 0], ["Ca", "4i", 0, 0.201, 0], ["Mg", "2c", 0.5, 0, 0.5], ["Mg", "4j", 0, 0.3557, 0.5]]}}, "notes_on_the_results": {"notes": ["No moments survive from a start with parallel spins."]}, "run_times": {"relaxation_and_ground_state": ["The learned potential PET-MAD, first guess at the structure, which DFT may not use (7 atoms): 16 s on 4 vCPUs (AMD EPYC).", "r²SCAN single point, 3 runs (7 atoms): from 25 s (140 k-points, light settings) to 52 s (140 k-points, spin-polarised, light settings) on 4 vCPUs (Intel Xeon), summing to 1.9 min.", "r²SCAN relaxation, 2 runs (7 atoms): 18 s (160 k-points, 7 steps) and 27 s (324 k-points, 6 steps) on 16 vCPUs (Intel Xeon).", "r²SCAN single point with band energies (7 atoms, 160 k-points, bands at 170 k-points): 12 s on 16 vCPUs (Intel Xeon).", "Together these used 24 vCPU-minutes."]}}